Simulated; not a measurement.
{"formula": "Zr3Ni5", "space_group": "P4/mmm", "property": "relaxed structure and formation energy", "method": {"name": "r²SCAN", "program": "dft", "known_error": "On magnetic metals in our tests, it missed measured formation enthalpies by 0.08 eV per atom and volumes by 2% on average. Its competing phases and elements may have used any of our builds. Put on one zero, their energies agreed within 0.13 meV per atom in nine of ten, but about one magnetic run in fifty ended in another state."}, "notes": ["A learned potential took the relaxation's first steps, and DFT finished it. No distortion of lower symmetry was looked for, except any that an order of spins or orbitals brings, so the crystal may be unstable against one.", "The hull is built from a list of measured and predicted phases of these elements, in the same method. Most of those were relaxed by a learned potential and then loosely by DFT, which in a few left the potential's cell as it was.", "In our tests the cohesive energies of 22 transition metals missed by 0.4 eV per atom on average, and a compound carries its elements' errors in proportion.", "The states at the Fermi level are averaged over about 0.1 eV.", "A label such as Zr1 counts that element's sites, in the structure's order.", "The formation energy is relative to ω-Zr (lower in r²SCAN than its usual form) and ferromagnetic fcc Ni."], "caution": "Some of these results are doubtful; see the notes after them.", "structure": {"cell": {"a": 3.274, "c": 11.021}, "sites": [["Zr", "1a", 0, 0, 0], ["Zr", "2h", 0.5, 0.5, 0.3575], ["Ni", "1b", 0, 0, 0.5], ["Ni", "2g", 0, 0, 0.2449], ["Ni", "2h", 0.5, 0.5, 0.1231]], "relaxed_in": "r²SCAN", "before_relaxation": {"source": "a calculated one from the Open Quantum Materials Database", "space_group": "P4/mmm", "cell": {"a": 3.288, "c": 11.064}, "sites": [["Zr", "1a", 0, 0, 0], ["Zr", "2h", 0.5, 0.5, 0.3588], ["Ni", "1b", 0, 0, 0.5], ["Ni", "2g", 0, 0, 0.2451], ["Ni", "2h", 0.5, 0.5, 0.1238]]}}, "values": {"formation_energy_eV_per_atom": -0.347, "energy_above_hull_meV_per_atom": 102, "cohesive_energy_eV_per_atom": 5.39, "band_gap_eV": 0.0, "states_at_fermi_level_per_eV_per_atom": 0.56, "unenhanced_sommerfeld_coefficient_mJ_per_K2_per_mol_of_atoms": 1.32, "density_g_per_cm3": 7.97, "volume_Å3_per_atom": 14.77, "magnetic_order": "antiferromagnetic", "kind_of_order_is_decided_in_this_method": false, "net_moment_μB_per_formula_unit": 0.0, "dimensions_of_bonding": 3, "is_polar": false, "nearest_neighbours_Å": {"Zr–Ni": 2.58}, "neighbours": {"Zr1": "10 Ni (8 at 2.68 and 2 at 2.70 Å) and 4 Zr at 3.27 Å", "Zr2": "9 Ni (1 at 2.58, 4 at 2.63 and 4 at 2.80 Å) and 5 Zr (1 at 3.14 and 4 at 3.27 Å)", "Ni1": "8 Zr at 2.80 Å and 6 Ni (2 at 2.81 and 4 at 3.27 Å)", "Ni2": "5 Zr (4 at 2.63 and 1 at 2.70 Å) and 5 Ni (4 at 2.68 and 1 at 2.81 Å)", "Ni3": "5 Zr (1 at 2.58 and 4 at 2.68 Å) and 5 Ni (4 at 2.68 and 1 at 2.71 Å)"}, "lowest_mixture_of_other_formulas": [{"formula": "ZrNi3", "space_group": "P6_3/mmc", "share_of_atoms": 0.5, "formation_energy_eV_per_atom": -0.441, "structure_is_from": "the Materials Project"}, {"formula": "ZrNi", "space_group": "Cmcm", "share_of_atoms": 0.5, "formation_energy_eV_per_atom": -0.456, "structure_is_from": "the Materials Project"}], "energy_above_that_mixture_meV_per_atom": 102}, "notes_on_the_results": {"notes": ["Another structure of this formula, one from Alexandria in space group Cmcm, lies 68 meV per atom below the crystal. That structure has a formation energy of −0.415 eV per atom and 14.8 Å³ per atom, and is listed with 16 atoms in its primitive cell. On its own mesh of k-points, that structure's gap is zero in r²SCAN.", "The magnetic order is undecided, since the lowest states are too close to rank with confidence. Only some starts reach its moments, and DFT often gives such a metal moments that the real one lacks, so this one's may not be real."]}, "run_times": {"relaxation_and_ground_state": ["The learned potential PET-OMat, first guess at the structure, which DFT may not use (8 atoms): 7 s on 4 vCPUs (AMD EPYC).", "r²SCAN single point, 12 runs: from 10 s (8 atoms, 324 k-points, light settings) to 54 s (16 atoms, 128 k-points, spin-polarised, light settings) on 4 vCPUs (Intel Xeon), summing to 4.8 min.", "r²SCAN single point, 5 runs (spin-polarised): from 19 s (16 atoms, 128 k-points, light settings) to 61 s (32 atoms, 256 k-points) on 16 vCPUs (Intel Xeon), summing to 3.6 min.", "r²SCAN relaxation, 2 runs (8 atoms, 324 k-points, 5 steps): 20 to 25 s each on 4 vCPUs (Intel Xeon).", "r²SCAN relaxation, 2 runs (spin-polarised, 5 steps): 45 s (16 atoms, 512 k-points) and 2.6 min (32 atoms, 81 k-points) on 16 vCPUs.", "r²SCAN single point with band energies (16 atoms, 512 k-points, bands at 111 k-points, spin-polarised): 71 s on 16 vCPUs (Intel Xeon).", "Together these used 2.6 vCPU-hours."]}}